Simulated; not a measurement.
{"formula": "ScCuBeP2", "space_group": "P3m1", "property": "electric field gradients and quadrupole couplings", "method": {"name": "r²SCAN", "program": "dft", "known_error": "In our tests on 74 crystals, 83 quadrupole couplings of various elements lay typically 10% from the measured ones, and within 25% four times in five, though small ones can be far off."}, "notes": ["The gradients are for atoms at rest. Vzz is the tensor's principal value of largest size. A coupling is the size of eQVzz/h, for the isotope's tabulated quadrupole moment Q (Stone, IAEA, INDC(NDS)-0833, 2021). A site's number counts its element's sites in the structure's order."], "caution": "Some of these results are doubtful; see the notes after them.", "values": {"sites": {"Sc": {"Vzz_1e21_V_per_m2": 0.08, "asymmetry": 0.0, "isotope": "45Sc", "quadrupole_coupling_size_MHz": 0.428, "highest_NQR_line_MHz": 0.092}, "Cu": {"Vzz_1e21_V_per_m2": 1.3, "asymmetry": 0.0, "Vzz_axis": "along c (towards a neighbouring P)", "isotope": "63Cu", "quadrupole_coupling_size_MHz": 6.9, "highest_NQR_line_MHz": 3.45}, "Be": {"Vzz_1e21_V_per_m2": -0.04, "asymmetry": 0.0, "isotope": "9Be", "quadrupole_coupling_size_MHz": 0.056, "highest_NQR_line_MHz": 0.028}, "P1": {"Vzz_1e21_V_per_m2": -0.38, "asymmetry": 0.0}, "P2": {"Vzz_1e21_V_per_m2": 0.81, "asymmetry": 0.0}}}, "structure": {"cell": {"a": 3.739, "c": 6.166}, "sites": [["Sc", "1a", 0, 0, 0], ["Cu", "1b", "1/3", "2/3", 0.3586], ["Be", "1c", "2/3", "1/3", 0.6105], ["P", "1b", "1/3", "2/3", 0.7313], ["P", "1c", "2/3", "1/3", 0.2424]], "relaxed_in": "r²SCAN", "starting_structure": "a calculated one from the Open Quantum Materials Database"}, "ground_state": {"method": "r²SCAN", "program": "dft", "energy_above_hull_meV_per_atom": 0, "magnetic_order": "none"}, "notes_on_the_results": {"notes": ["By Löwdin's projections, Cu's d orbitals hold 9.69 electrons, and dxy + dx²−y² − (dxz + dyz)/2 − dz² is +0.03, with z along the axis of Vzz. These counts move charge from anions to cations, so they compare only between sites with like neighbours, and to about 0.03 electron. A positive imbalance makes Vzz more positive, but uneven p orbitals, which aren't counted, often outweigh it.", "At Sc, Be, P1 and P2, a coarser mesh of k-points may change the gradient by up to a quarter, or by 0.04 × 10²¹ V/m² where it is small.", "The remaining notes are on the crystal's structure and ground state.", "The ground state's bands, in r²SCAN, touch or overlap only slightly, and that functional can close a real gap."]}, "run_times": {"this_property": ["r²SCAN single point with electric field gradients (5 atoms, 6,292 k-points): 14 s on 16 vCPUs (Intel Xeon).", "r²SCAN single point with electric field gradients (5 atoms, 3,087 k-points): 41 s on 4 vCPUs (Intel Xeon).", "r²SCAN single point (5 atoms, 1,352 k-points): 23 s on 4 vCPUs (Intel Xeon).", "Together these used 8.0 vCPU-minutes."]}}